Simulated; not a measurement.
{"formula": "MgNbB4", "space_group": "P6/mmm", "property": "orbital make-up of the electronic states", "method": {"name": "r²SCAN, with Löwdin's projections of the states", "program": "our DFT code", "known_error": "In our tests on 61 crystals, our DFT code and VASP agreed within 0.05 eV on a centre and 1 point on a share nine times in ten, but another choice of orbitals often changes a share by 10 to 60% of itself, and typically moves a centre by 0.1 eV, or by 0.3 for an early metal's d and 0.7 for a metal's p."}, "notes": ["Our DFT code projects the states on free atoms' orbitals, made orthogonal by Löwdin's method, and our own script averages over energy, so counts and shares are approximate.", "A shell's centre is the mean energy of the middle 80% of its filled states, over all its element's atoms, and its marks are the means around their 10% and 90% points. Its count includes its share of the bonds, so a formally empty shell has one too.", "Energies are from the Fermi level, and states are counted down to −17 eV. A shell may have gaps between its marks, so its centre is a mean and needn't be a level. Weight in a distant band can pull a mark far out, and the centre too.", "Densities of states are of both spins, and are converged to about 5%, except beside narrow peaks and in dips. Those at the Fermi level are averaged over about 0.1 eV, so beside a steep edge they take in its tail.", "The rest of the states lies in shells that aren't named, such as most elements' outer s, or in no orbital, as between the atoms. Most metals' empty p shells aren't projected on, so their neighbours' counts and shares take in part of that weight."], "structure": {"cell": {"a": 3.044, "c": 7.044}, "sites": [["Mg", "1a", 0, 0, 0], ["Nb", "1b", 0, 0, 0.5], ["B", "4h", "1/3", "2/3", 0.2562]], "relaxed_in": "r²SCAN", "starting_structure": "a calculated one, made by putting other elements into a structure from the Materials Project or the Crystallography Open Database and relaxing it with the learned potential PET-OMat"}, "values": {"filled_shells": {"Nb 4d": {"electrons_per_atom": 4.0, "centre_eV": -4.02, "lower_mark_eV": -9.2, "upper_mark_eV": -0.9}, "B 2p": {"electrons_per_atom": 2.7, "centre_eV": -4.92, "lower_mark_eV": -9.7, "upper_mark_eV": -2.0}}, "states_at_the_fermi_level_per_eV_per_atom": 0.34, "mean_states_per_eV_per_atom_in_ranges_from_the_fermi_level": {"−1.5 to 0 eV": 0.15, "−0.3 to 0 eV": 0.27, "0 to 0.3 eV": 0.32, "0 to 1.5 eV": 0.19}, "shares_at_the_fermi_level_percent": {"Nb 4d": 45, "B 2p": 38, "the rest": 17}, "states_at_the_fermi_level_per_eV_per_atom_of_its_element": {"Nb 4d": 0.91, "B 2p": 0.19}}, "ground_state": {"method": "r²SCAN", "program": "our DFT code", "energy_above_hull_meV_per_atom": 11, "magnetic_order": "none"}, "notes_on_the_results": {"notes": ["Within 1.5 eV of the Fermi level the density of states, per eV and atom and averaged over about 0.1 eV, is highest (0.37) at +0.05 eV. It stays above half of that from −0.28 to +0.33 eV. Within 1.5 eV of the Fermi level it is lowest (0.094) at −0.70 eV."]}, "run_times": {"this_property": ["Our DFT code, r²SCAN single point with density of states (6 atoms, 845 k-points, 6,250-point k-mesh for the density of states): 15 s on 4 vCPUs (AMD EPYC)."]}}